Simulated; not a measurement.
{"material": "amorphous In₁O₀.₉₁N₀.₃₉ on 4H-SiC", "family": "amorphous insulators on GaN and silicon carbide", "design": {"channel": "4H-SiC", "host": "In", "guest": null, "share": 0.4, "nitrogen": 0.3}, "method": "Our DFT code. PAW at 500 eV. The learned potential PET-MAD quenches ten periodic stacks of the insulator and the channel, and six cells of the glass alone, and r²SCAN then relaxes them, the stacks for up to about eight steps. The stacks line up the two sides' potentials. The glass's edges are medians over its cells, from PBE0 with 1/ε∞ of exact exchange, in a snapshot of PET-MAD's zero-point and 300 K vibrations, and the channel's from HSE06 with spin–orbit coupling. By our own rule, each edge of the glass lies beyond a tail of a few levels. VASP's r²SCAN gives ε∞, the channel's lattice and its spin–orbit shift.", "check_against_measurements": {"summary": "Barriers for holes were compared with 18 photoemission values from three groups, mostly of simple oxides on GaN. A change of insulator within one group's values was 0.63 eV off, against 1.03 eV for predicting no change, but among the metal oxides alone it was hardly better than predicting no change. Barriers for electrons failed the same check (1.6 eV off, no better than no change), and oxynitrides, the interface's own dipole and the other properties are unchecked.", "properties": {"barrier for holes": {"bar": "missed, with an error in a change of 0.63 eV, where 0.5 was allowed and predicting no change gives 1.03", "least_change_taken_as_resolved": "0.65 eV"}}, "failed": {"barrier for electrons": "an error in a change of 1.63 eV, against a bar of 0.50 and 1.60 for predicting no change"}}, "known_limit": "Against 12 measured cases on GaN and SiC, ten of this method's conduction edges were within about 0.8 eV, as often high as low. MgO's was about 3 eV too low, and that of an oxide of Al and Ti 1.5 eV too high. So a change in the barrier for electrons between insulators was no better than predicting none.", "no_result": "Only 1 of the 6 cells of the glass could be calculated.", "run_times": ["r²SCAN and HSE06 on the channel's crystal in our DFT code (8 atoms): 8 s on 16 vCPUs (Intel Xeon).", "melt, quench and vibrations of the glass with PET-MAD, 6 runs (122 atoms): 2,067 to 4,119 s each on 4 vCPUs (AMD EPYC).", "r²SCAN relaxation of the glass in our DFT code, with no result, 3 runs: 177 to 271 s each on 16 vCPUs (AMD EPYC, Intel Xeon).", "r²SCAN relaxation of the glass in our DFT code, 3 runs (122 atoms): 204 to 1,885 s each on 16 vCPUs (Intel Xeon).", "levels of the glass in our DFT code, once with HSE06 and twice with dielectric-dependent PBE0 (122 atoms): 1,389 s on 16 vCPUs (Intel Xeon).", "melt and quench of the insulator on the channel with PET-MAD, 10 runs (296 atoms): 867 to 3,347 s each on 16 vCPUs (AMD EPYC, Intel Xeon).", "r²SCAN relaxation of the stack in our DFT code, 10 runs (392 atoms): 233 to 1,393 s each on 16 vCPUs (AMD EPYC, Intel Xeon)."]}